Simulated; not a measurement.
{"property": "capture of carriers at a defect's level", "host": "silicon", "formula": "Si", "space_group": "Fd-3m", "defect": "C on a site of Si next to C on a site of Si", "symbol": "C_Si–C_Si", "level": "(0/-1)", "series": ["Capture at the levels of C_Si–C_Si in silicon", "Capture at the (0/-1) level of C_Si in silicon, alone and with a neighbouring defect"], "method": "Every value is calculated by DFT, and not measured, in our plane-wave PAW DFT code. Each is under its method's name: the screened hybrid HSE06; DD-r²SCAN, which is r²SCAN with a share of 1/ε∞ = 0.089 of unscreened exact exchange; the middle-range hybrid HISS; or plain r²SCAN, whose gap is too narrow. The cell has 216 sites, on r²SCAN's lattice, with a shifted 2×2×2 k-mesh and smooth cutoffs centred on 390 eV (HSE06, DD-r²SCAN, HISS and r²SCAN). Each charge's start came from a search of many sites, shapes and spins in r²SCAN and HSE06, on an earlier build. HSE06 relaxed those starts. To find two states that a downhill path joins, one charge's structure is then given the other charge and relaxed. Each method relaxed both states at those spins, and followed each along the line through the minima, with closed shells kept unpolarised. Lower electronic states were searched for at both minima's structures, and not at the other points. The points take a looser SCF tolerance than the default, which moved a test's energy by under 0.2 meV. Where the carrier leaves its orbital on the defect, the difference of the two curves is extended as a straight line. Levels have Kumagai and Oba's correction (Phys. Rev. B 89, 195205), and count from that method's own band edges. Cross-sections follow Alkauskas, Yan and Van de Walle (Phys. Rev. B 90, 075202), on each method's anharmonic curves. All take HSE06's electron–phonon coupling with the bands within 26 meV of the edge, uncorrected for the cell's charge, and a point charge's Sommerfeld factor at HSE06's harmonic mean mass. That analysis is by our own code. There is no spin–orbit coupling, dispersion term, vibrational entropy or narrowing of the gap by vibrations.", "lab_check": {"result": "This kind missed most of the marks that were set before it was compared with measurements. Only its levels passed. The figures are HSE06's, mostly for Si, Ge and GaN, and no gate oxide or silicon nitride was checked.", "levels": "Passed in HSE06 and DD-r²SCAN, and missed in the other two. 55 of 57 were found, and missed by 0.13 eV on average (10% of the gap), and by up to 0.67. DD-r²SCAN's missed by 0.13, HISS's by 0.18 and r²SCAN's by 0.28. Differences within a host missed by 0.14 eV, which is 90% of their mean size, though those over 0.2 eV had the right sign in 93% of pairs. The only three in oxides (Ga₂O₃ and ZnO) were all about 0.4 eV too shallow (34 to 71% of their depth). HSE06's gaps of GaN and AlN are 8% too narrow, and the other hybrids' 5 to 16% too wide. Oxides' gaps may be further off.", "relaxation_energies": "Missed. 20 were too large by 0.17 eV on average (53% of the measured mean), as an offset and not a factor, and the other hybrids' were larger still. In GaN about 0.07 eV of that comes from how the measured ones are defined. Changes within a host were good to 28%, and those over 0.1 eV had the right sign in 96% of pairs. Ten phonon energies were 37% too low, largely as they leave out the ions beyond the cell.", "light": "Missed. All 16 energies were too low, by 0.45 eV on average (17%; DD-r²SCAN's missed by 12% and HISS's by 11%) and by up to 1.3 in ZnO, though changes over 0.2 eV within a host all had the right sign. Ten widths in GaN were within 11% on average, but their order was unreliable.", "cross_sections": "Missed badly. 30 of 44 got a value. The 16 that release under three times their relaxation energy were off by a median factor of 10, and by up to 10⁵. The other 14 were off by a median factor of about 6,000, and by up to 10¹⁰ or more, nearly all too low, as were all 7 at attractive centres.", "barriers": "Missed. The cross-sections' own had a value for only 11, which missed by 0.02 eV on average, or as much as their size. Of the 16 classical barriers on the curves, 8 were under 0.1 eV, and the rest were 0.12 to 2.3 eV. So a high barrier or a small cross-section here doesn't show that the real capture is slow."}, "known_error": "A random sample, of 69 levels of 25 defects, was repeated in HSE06 in a cell about twice as large, at one k-point. In gaps over 2 eV the levels moved by 0.3% of the gap on average, the relaxation energies by 1.5% of their mean and the barriers by 5% of theirs. In narrower gaps those were 1.3%, 7% and 27%, the last mostly in a few cases. Cross-sections typically moved under twofold, but at worst by over 10⁵ (in Ge). By the later, fuller set of those repeats, about one in nine distances between the minima, and one in seven Huang–Rhys factors, moved by 10% or more. Searching 26 crossings in all coordinates changed their barriers by about 20% of their mean, and lowered 5 by over 0.1 eV. In a small cell, VASP's HSE06 repeated 172 sums of the two relaxation energies to 0.3% of their mean in the wider gaps, and to 0.5% in the narrower. In one more it ended in another electronic state, and was 55% higher. A barrier that rests on an extended curve is rough. Searching 61 defects again, with three times the random moves, found a lower state at 7 of their 183 stable charges (4%).", "definitions": "Q is the mass-weighted distance along the straight line from the higher charge's minimum (x = 0) to the lower's (x = 1). A charge's relaxation energy is its energy at the other's structure above its own minimum. Its phonon energy is from the cell's curvature along Q about that minimum, and its Huang–Rhys factor counts the phonons in its relaxation. A barrier on the curves is the least classical energy at which the two states meet, with the carrier at its band's edge. Tunnelling or a crossing off the line can make a real activation energy far lower, and a repulsive centre's field adds to it. Marcus's is (released − λ)²/4λ, for the mean relaxation energy λ, where the two are within twofold. A capture is inverted if it releases more than the final charge's relaxation energy. Light's energies are vertical ones, between the level and that band's edge. They're given where they lie in the gap and both charges keep the carrier on the defect, and don't show that it glows. A width is at half height, for a Gaussian. It takes one vibration along the line for all those in the cell, and so is narrower than they would give wherever soft and stiff ones both take part. A cross-section is for direct capture by many phonons alone, into one final structure, and is the coefficient over √(3kT/m), with the density-of-states mass. It leaves out capture through excited or hydrogen-like states, other vibrations, Auger capture and light, so a real one can be far larger. The carrier is taken to be in its band, though many oxides trap holes by themselves. A host's atom between the sites, with an empty site beside it, has sometimes just swung aside by about 1 Å, with its bonds whole. A small v is a vacancy.", "notes_with_values_in_HSE06_unless_they_name_another_method": ["Some of these results are doubtful; see the notes after them."], "band_gap_eV": {"HSE06": 1.14, "DD-r²SCAN": 1.15, "HISS": 1.42, "r²SCAN": 0.77}, "level_above_valence_band_eV": {"HSE06": 0.55, "DD-r²SCAN": 0.56, "HISS": 0.81, "r²SCAN": 0.33}, "distance_between_the_minima_u½Å": {"HSE06": 0.83, "DD-r²SCAN": 0.79, "HISS": 0.92, "r²SCAN": 0.66}, "longest_move_of_an_atom_Å": {"HSE06": 0.1, "DD-r²SCAN": 0.09, "HISS": 0.08, "r²SCAN": 0.07}, "states": [{"charge": 0, "net_spin_μB": 0, "structure_in_HSE06": "One C lies 0.57 Å from a 4-fold site of Si, with 3 Si at 1.91 Å. One C lies 0.57 Å from a 4-fold site of Si, with 3 Si at 1.91 Å. Those two atoms are 3.50 Å apart.", "relaxation_energy_eV": {"HSE06": 0.09, "DD-r²SCAN": 0.09, "HISS": 0.15, "r²SCAN": 0.05}, "phonon_energy_meV": {"HSE06": 34, "DD-r²SCAN": 35, "HISS": 38, "r²SCAN": 32}, "Huang_Rhys_factor": {"HSE06": 2.8, "DD-r²SCAN": 2.6, "HISS": 3.9, "r²SCAN": 1.7}}, {"charge": -1, "net_spin_μB": 1, "structure_in_HSE06": "One C lies 0.47 Å from a 4-fold site of Si, with 3 Si at 1.87 Å. One C lies 0.55 Å from a 4-fold site of Si, with 3 Si at 1.90 Å. Those two atoms are 3.37 Å apart.", "relaxation_energy_eV": {"HSE06": 0.08, "DD-r²SCAN": 0.08, "HISS": 0.14, "r²SCAN": 0.05}, "phonon_energy_meV": {"HSE06": 33, "DD-r²SCAN": 34, "HISS": 39, "r²SCAN": 32}, "Huang_Rhys_factor": {"HSE06": 2.4, "DD-r²SCAN": 2.3, "HISS": 3.7, "r²SCAN": 1.7}}], "electron_capture": {"reaction": "C_Si–C_Si(0) + e⁻ → C_Si–C_Si(-1)", "centre": "neutral", "energy_released_eV": {"HSE06": 0.59, "DD-r²SCAN": 0.59, "HISS": 0.62, "r²SCAN": 0.44}, "barrier_rests_on_an_extended_curve_in": "HSE06, DD-r²SCAN, HISS and r²SCAN", "barrier_on_the_curves_eV": {"HSE06": "over 0.8", "DD-r²SCAN": 0.88, "HISS": 0.42, "r²SCAN": "0.7 to 1.9, by whether the extension is straight or follows the carrier's eigenvalue, whose 1.9 is usually the nearer"}, "Marcus's_barrier_eV": {"HSE06": 0.73, "DD-r²SCAN": 0.78, "HISS": 0.39, "r²SCAN": 0.71}, "emitted_light_eV": {"HSE06": 0.51, "DD-r²SCAN": 0.52, "HISS": 0.48, "r²SCAN": 0.39}, "its_width_at_0_K_eV": {"HISS": 0.16, "r²SCAN": 0.1}, "absorbed_light_that_frees_the_carrier_eV": {"HSE06": 0.68, "DD-r²SCAN": 0.68, "HISS": 0.76, "r²SCAN": 0.5}, "doubts_on_the_cross_section": "The coupling was taken at a minimum beyond the stretch over which the curves follow one orbital, so it may be another orbital's.", "direct_multiphonon_cross_section_at_300_K_cm²": {"DD-r²SCAN": 8.6e-21, "HISS": 3.3e-18}, "its_range_among_the_hybrids_in_decades": 2.6, "in_HSE06": {"coupling_eV_per_u½Å": 0.059, "coupling_taken_at": "C_Si–C_Si(0)", "Sommerfeld_factor_at_300_K": 1.0}}, "hole_capture": {"reaction": "C_Si–C_Si(-1) + h⁺ → C_Si–C_Si(0)", "centre": "attractive", "energy_released_eV": {"HSE06": 0.55, "DD-r²SCAN": 0.56, "HISS": 0.81, "r²SCAN": 0.33}, "barrier_rests_on_an_extended_curve_in": "HSE06, DD-r²SCAN, HISS and r²SCAN", "barrier_on_the_curves_eV": {"HSE06": 0.64, "DD-r²SCAN": 0.73, "HISS": 0.93, "r²SCAN": 0.44}, "Marcus's_barrier_eV": {"HSE06": 0.62, "DD-r²SCAN": 0.67, "HISS": 0.76, "r²SCAN": 0.36}, "emitted_light_eV": {"HSE06": 0.46, "DD-r²SCAN": 0.47, "HISS": 0.66, "r²SCAN": 0.28}, "its_width_at_0_K_eV": {"HSE06": 0.13, "DD-r²SCAN": 0.13, "HISS": 0.18, "r²SCAN": 0.1}, "absorbed_light_that_frees_the_carrier_eV": {"HSE06": 0.63, "DD-r²SCAN": 0.63, "HISS": 0.95, "r²SCAN": 0.38}, "doubts_on_the_cross_section": "In HSE06 the capture releases over three times its relaxation energy, where one vibration gives far too little, and other routes usually take over. The coupling was taken at a minimum beyond the stretch over which the curves follow one orbital, so it may be another orbital's. An attractive centre often captures much faster through its hydrogen-like states.", "direct_multiphonon_cross_section_at_300_K_cm²": {"HSE06": 1.8e-18, "DD-r²SCAN": 8.5e-19, "HISS": 5e-20, "r²SCAN": 1.4e-16}, "its_range_among_the_hybrids_in_decades": 1.6, "in_HSE06": {"coupling_eV_per_u½Å": 0.035, "coupling_taken_at": "C_Si–C_Si(0)", "Sommerfeld_factor_at_300_K": 6.9, "coefficient_at_300_K_cm³_per_s": 2.7e-11, "cross_section_cm²": {"150 K": 3.1e-19, "450 K": 9.2e-18}, "its_activation_energy_near_300_K_eV": 0.1}}, "agreement_between_methods": {"the_level_lies": {"in the gap's lower half": "HSE06, DD-r²SCAN and r²SCAN", "in the gap's upper half": "HISS"}, "the_lower_barrier_on_the_curves_is": {"the hole's": "DD-r²SCAN", "the electron's": "HISS"}, "the_electron's_capture_is": {"inverted": "HSE06, DD-r²SCAN, HISS and r²SCAN"}, "the_hole's_capture_is": {"inverted": "HSE06, DD-r²SCAN, HISS and r²SCAN"}, "range_of_λ_among_the_hybrids_as_percent_of_its_mean": 58}, "atoms_in_HSE06": {"orbital_that_takes_the_carrier": "By Löwdin's projections at x = 0.5 and one k-point, which can make like atoms differ, it has 54% on C1 (mostly p), 6% on Si8 (mostly p), 6% on Si7 (mostly p) and 6% on Si9 (mostly p), and 6% on the half of the atoms that is furthest from the defect.", "bonds_and_near_distances_that_change_most_Å_from_0_to_-1": ["Si3–C1 1.911 → 1.874", "C1–Si2 1.911 → 1.874", "Si1–C1 1.911 → 1.874", "Si6–C2 1.912 → 1.903", "Si5–C2 1.912 → 1.903", "Si4–C2 1.911 → 1.903"], "columns": "atom | place at x = 0, in Å from the defect's middle | move to x = 1, in Å | moments at x = 0 and 1, in μB", "nearest_atoms": ["C1 | 1.01 1.01 -1.01 | -0.06 -0.06 0.06 | -0.47 0.13", "C2 | -1.01 -1.01 1.01 | 0.01 0.01 -0.01 | 0.47 0.44", "Si1 | 1.92 1.92 0.40 | -0.03 -0.03 -0.03 | -0.04 0.01", "Si2 | -0.40 1.92 -1.92 | 0.03 -0.03 0.03 | -0.04 0.01", "Si3 | 1.92 -0.40 -1.92 | -0.03 0.03 0.03 | -0.04 0.01", "Si4 | -1.92 0.40 1.92 | 0.01 0.00 -0.01 | 0.04 0.04", "Si5 | -1.92 -1.92 -0.40 | 0.01 0.01 0.00 | 0.04 0.04", "Si6 | 0.40 -1.92 1.92 | 0.00 0.01 -0.01 | 0.04 0.04", "Si7 | 3.41 0.72 -3.41 | -0.02 -0.02 0.02 | -0.04 0.01", "Si8 | 0.72 3.41 -3.41 | -0.02 -0.02 0.02 | -0.04 0.01", "Si9 | 3.41 3.41 -0.72 | -0.02 -0.02 0.02 | -0.04 0.01"]}, "curves_in_HSE06": {"columns": "x | Q in u½Å | the cell's energy in eV above its own minimum, of C_Si–C_Si(0) | of C_Si–C_Si(-1). Brackets mark a point that the curve leaves out, as one charge's electrons are changing their state there or before it, and a dash one that wasn't obtained.", "points": ["-5.48 | -4.55 | 2.579 | (2.961)", "-3.94 | -3.27 | 1.384 | (1.703)", "-2.54 | -2.11 | 0.592 | (0.848)", "-1.22 | -1.02 | 0.139 | (0.325)", "0.00 | 0.00 | 0.000 | (0.080)", "0.25 | 0.21 | 0.006 | 0.047", "0.50 | 0.42 | 0.023 | 0.021", "0.75 | 0.62 | 0.053 | 0.005", "1.00 | 0.83 | 0.093 | 0.000", "2.27 | 1.89 | 0.472 | 0.149", "3.54 | 2.94 | (1.102) | 0.604", "4.86 | 4.04 | – | 1.394", "6.29 | 5.22 | – | 2.583"]}, "host_crystal": {"primitive_cell_Å": ["0.0000 2.7221 -2.7221", "-2.7221 -2.7221 0.0000", "0.0000 2.7221 2.7221"], "supercell_matrix": [[-3, -6, -3], [-3, 0, 3], [-3, 0, -3]], "nearest_image_Å": 16.3, "means_over_directions_in_HSE06": {"optical_permittivity": 11.22, "static_permittivity": 11.2}, "masses_of_one_band_and_valley_in_HSE06": {"electron": {"density_of_states": 0.32, "harmonic_mean": 0.26}, "hole": {"density_of_states": 0.57, "harmonic_mean": 0.22}}}, "notes_on_the_results": {"notes_with_values_in_HSE06_unless_they_name_another_method": ["In the search for starts C_Si–C_Si(0) had another spin within 0.1 eV, so its spin is undecided.", "In r²SCAN the search's lowest C_Si–C_Si(0) had a net spin of 2 μB, but that method's values here are at HSE06's spin.", "C_Si–C_Si(0) has opposed moments, and may be a broken-symmetry stand-in for its true spin state.", "In the search for starts this pair at 0 and -1 lay above its separated parts at every Fermi level, so there it isn't bound, and would last only while they can't move.", "In HSE06, DD-r²SCAN, HISS and r²SCAN C_Si–C_Si(-1) changes its electronic state on the way to the conduction band, probably as its remaining hole hops to the carrier's atom. Its curve is extended from before that change."]}, "run_times": ["HSE06 relaxation and search for lower electronic states in our DFT code, 3 runs (216 atoms): 40 to 77 s each on one H100.", "HSE06 in our DFT code: both charges' relaxations, the points of both curves, and the searches for lower electronic states (216 atoms): 543 s on one H100.", "HSE06 relaxation of the perfect supercell, and band edges in the primitive cell, in our DFT code (216 atoms): 16 s on one H200.", "HSE06 electron–phonon couplings with the band edges in our DFT code (216 atoms): 471 s on one H100.", "DD-r²SCAN in our DFT code: both charges' relaxations, the points of both curves, and the searches for lower electronic states (216 atoms): 728 s on one H100.", "DD-r²SCAN relaxation of the perfect supercell, and band edges in the primitive cell, in our DFT code (216 atoms): 20 s on one H200.", "HISS in our DFT code: both charges' relaxations, the points of both curves, and the searches for lower electronic states (216 atoms): 518 s on one H100.", "HISS relaxation of the perfect supercell, and band edges in the primitive cell, in our DFT code (216 atoms): 29 s on one H200.", "r²SCAN in our DFT code: both charges' relaxations, the points of both curves, and the searches for lower electronic states (216 atoms): 4,599 s on 32 vCPUs (AMD EPYC 9755).", "r²SCAN relaxation of the perfect supercell, and band edges in the primitive cell, in our DFT code (216 atoms): 44 s on 32 vCPUs (AMD EPYC)."]}